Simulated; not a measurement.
{"formula": "Zr2MoO4(PO4)2", "space_group": "Pbcn", "property": "band gap", "method": {"name": "HSE06, without phonons or spin–orbit coupling, but for the values that name the coupling", "program": "dft"}, "notes": ["Coordinates of k are in the reciprocal axes of the conventional cell."], "structure": {"cell": {"a": 12.383, "b": 9.231, "c": 9.392}, "sites": [["Zr", "8d", 0.1301, 0.2263, 0.0473], ["Mo", "4c", 0, 0.5377, 0.25], ["P", "8d", 0.1436, 0.1164, 0.3942], ["O", "8d", 0.0284, 0.1699, 0.4173], ["O", "8d", 0.0693, 0.3514, 0.8723], ["O", "8d", 0.0935, 0.4263, 0.1609], ["O", "8d", 0.1514, 0.0457, 0.9278], ["O", "8d", 0.1762, 0.141, 0.2382], ["O", "8d", 0.2202, 0.1992, 0.493]], "relaxed_in": "r²SCAN", "starting_structure": "a calculated one from the Materials Project"}, "values": {"band_gap_eV": 4.72, "gap_type": "direct", "valence_top_at": "Γ", "conduction_bottom_at": "Γ", "least_direct_gap_eV": 4.72, "band_gap_with_spin_orbit_eV": 4.72}, "ground_state": {"method": "r²SCAN", "program": "dft", "energy_above_hull_meV_per_atom": 0, "band_gap_eV": 3.64, "magnetic_order": "none"}, "notes_on_the_results": {"notes": ["The conduction bands are as low at a point near k = (0, 0.33, 0), to within 0.01 eV.", "Spin–orbit coupling doesn't change the gap in r²SCAN on this structure, and so is taken not to change HSE06's."], "on_the_method": {"known_error": "In our tests on 35 oxides of early transition metals to which it gave over 4 eV, HSE06's gap was always wider than the measured one, mostly an edge of absorption, by 1.0 eV on average."}}, "run_times": {"this_property": ["HSE06 single point with band energies (68 atoms, 4 k-points, bands at 6 k-points): 88 s on 32 vCPUs (AMD EPYC).", "r²SCAN+SOC single point with band energies (68 atoms, 8 k-points, with a search for the band edges over many further k-points): 99 s on 16 vCPUs (AMD EPYC).", "Together these used 73 vCPU-minutes.", "Of these, the runs added for a study of the band edges with spin–orbit coupling (methods run: r²SCAN+SOC) used 26 vCPU-minutes.", "A calculation may also rest on runs that weren't added for it."]}}